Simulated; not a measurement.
{"reaction": "[Au(HSO₄)(H₂O)₃]²⁺ ⇌ [Au(SO₄)(H₂O)₃]⁺ + H⁺", "what": "Loss of a proton from Au(III) with 1 × sulfate, at a net charge of +2", "ligand": {"name": "sulfate", "as_a_neutral_molecule": "H₂SO₄", "SMILES_without_its_movable_protons,_and_with_its_donors_numbered": "[O-:1]S([O-:2])(=[O:3])=[O:4]"}, "about": "An equilibrium in water at 25 °C and infinite dilution, of the sort that decides what wet etches, cleans and polishes dissolve and keep in solution. A complex here has one central atom, and is given in its lowest form found, with whatever number of bound waters that has. Ions and ligands are crossed to fill series, so many of these species would really precipitate, polymerise or react further, or form too slowly to be seen, and none of that is considered.", "series": ["Loss of a proton from M(III) with 1 × sulfate, at a net charge of +2", "Loss of a proton from Au(III) with 1 × L, at a net charge of +2", "Loss of a proton from Au(III) with n × sulfate, at a net charge of +4 − 2n", "Loss of a proton from Au(III) with 1 × sulfate, at a net charge of q"], "method": {"solvent": "There are two models of the water, both inside a continuum. The fuller one gives each solute 12 explicit outer waters, beyond any that are bound to its centre. The other has no outer waters. The continuum has no hydrogen bonds, and hydrates small or highly charged ions too weakly, so without outer waters a reaction that neutralises charge is often too favourable by many powers of ten.", "structures": "The learned potential OrbMol-v2, with a cheap continuum and corrections from DFT, searched the number of bound waters, the donors, the protons' places, the shape and the conformation. The lowest forms were then relaxed in B3LYP-D4 by PySCF, in C-PCM water with SMD's radii, with def2-SVP on H to F, def2-TZVP on heavier atoms (less the main groups' f functions), and diffuse functions on N, chalcogens and halogens. They were ranked by their free energy in ωB97M-V, the main method, less 8 kJ/mol for each bound water, which is our estimate of its gain from outer waters. The lowest was given outer waters, as were any close second and any likely form with one or two more bound waters, which may last only among outer ones. The lowest of those was then taken, by that method and the potential's vibrations, or by DFT's own where those were in doubt. It's used in every method. The model with no outer waters uses the form from which that cluster was begun, which needn't be its own lowest. Except under its clusters, a species is described below as it is with no outer waters.", "outer_waters": "The learned potential searched about 250 arrangements of the outer waters on that form, and B3LYP-D4 relaxed the whole of the likeliest cluster in which the solute keeps its protons and ligands. Its vibrations are from one-sided differences of DFT's forces, less the potential's estimate of their anharmonic error. A solute X has the chemical potential of X(H₂O)₁₂, less that of (H₂O)₁₂ at a twelfth of the liquid's concentration. One minimum so stands for the liquid's many arrangements. Bound waters may come off as it relaxes, which leaves more than 12 outer ones, and those further ones are subtracted at water's own chemical potential. The solute's conformation isn't searched again among the waters, so it may keep an inner hydrogen bond that they would really open. A free ligand, or an ion with only water's ligands, usually has the mean of two or three independent searches. Any CCSD(T) value with outer waters is ωB97M-V's, plus what CCSD(T) changes in the reaction without them, in which each proton is for this counted as H₃O⁺ less H₂O. There is none if a species has another form among the waters.", "free_energies": "All methods share the terms for nuclear motion: a rigid rotor with B3LYP-D4's unscaled harmonic vibrations, from differences of its forces, with Grimme's free-rotor entropy for modes under about 100 cm⁻¹. Small imaginary wavenumbers, which waters' nearly free turns often give, count as real. The terms include the spin's multiplicity and the symmetry number, which for a complex and its clusters is that of its donors on the nearest ideal polyhedron, halved if it's chiral and its ligand isn't. A linear complex has the whole molecule's, if that is larger. Other forms, conformers and orbital degeneracy aren't counted. Solutes are at 1 mol/L, and water is the pure liquid.", "energies": "Final energies are single points by PySCF, in the def2-TZVPD basis with density fitting, in SMD's continuum of water at 25 °C, with SMD18's radii for Br and I and at least 2 Å for each metal. Elements past Kr have def2's scalar-relativistic core potentials, and there is no other relativity, no spin–orbit coupling and no counterpoise correction. The second continuum is C-PCM, with 1.2 times the van der Waals radii (1.32 Å for H, and at least 2.4 Å for metals) and no surface tensions. The values in a vacuum are on the same structures. There most ions with two or more negative charges don't bind their last electrons, which only the basis holds in. CCSD(T) is a composite estimate of its basis limit in a vacuum, with ωB97M-V's solvation energy added: Hartree–Fock in quadruple zeta, MP2's correlation extrapolated from triple and quadruple zeta (both by PySCF), and Psi4's DLPNO-CCSD(T) less its local MP2 in triple zeta, with its normal cut-offs, but for a tight one on pairs and looser ones on triples. The bases are jun-cc-pV(n+d)Z for H, B to F and Al to Cl, cc-pwCVnZ for the d block, and aug-cc-pwCVnZ less its highest diffuse shell for the heavier p block, with core potentials from Cu on. The d block's outer cores and the heavier p block's d shells are correlated, and other cores are frozen. On 14 small reactions of ours, the local approximation was 0.014 eV (0.6% of their mean size) from canonical CCSD(T) on average, and at most 0.04 eV (3%), and bound every complex a little too weakly.", "water": "With outer waters, a water molecule's chemical potential is the step from (H₂O)₁₂ to (H₂O)₁₃, by the means of about 16 searches of each. Without them, it's that of one molecule in the continuum, at 55.34 mol/L.", "protons": "With outer waters, the proton's chemical potential is calculated, as the step from (H₂O)₁₂ to H⁺(H₂O)₁₂. Without them it isn't calculated: its hydration free energy is −1112.5 kJ/mol, which Tissandier and colleagues derived from measurements (as given by Kelly, Cramer and Truhlar, J. Phys. Chem. B 111, 408).", "properties": "Charges, spins and Wiberg's bond orders are of ωB97M-V's orbitals in SMD, in intrinsic atomic orbitals that are built on the free atoms' Hartree–Fock orbitals. The frontier levels are that calculation's too, where the lowest empty one is often a diffuse state, and the dipole is about the centre of mass.", "tests": "Of 464 species that were searched again with twice the starts, 13 came out over 14 kJ/mol lower with outer waters, which is 2.5 powers of ten in a constant, and 13 as much higher. The largest fall was 25 kJ/mol. Of 925 searches of outer waters on ions that had several, 1 ended over 25 kJ/mol above their middle one, or the lower of two. Such a stray is left out, but wouldn't be noticed in a complex with a ligand, which nearly always has only one. In 189 reactions with no outer waters, ωB97M-V/def2-QZVPPD was 2.9 kJ/mol from the main method on average (4.2% of their free energies' mean size). In 189 reactions with no outer waters, ωB97M-V by Psi4 was 0.9 kJ/mol from the main method on average (1.3% of their free energies' mean size).", "runs": "The runs below include those on rival forms, whose warnings needn't apply to the forms that are used."}, "results": [{"model": "with 12 outer waters", "equation": "[Au(HSO₄)(H₂O)₃]²⁺ ⇌ [Au(SO₄)(H₂O)₃]⁺ + H⁺", "known_error": "Against 183 pKa values of complexes and oxoacids that were measured, or follow from measured constants, ωB97M-V's values with 12 outer waters were 1.6 powers of ten off on average (26% of their mean size), with a mean error of −0.3. The other methods' average misses were: PBE0-D3(BJ) 2.2, r²SCAN-D4 2.6, CCSD(T) 2.1 (on 81). Between like-charged cases that differ only in the ion or the ligand, the 1548 changes were off by 55% of their measured mean size, and 90% of the 1221 of a power of ten or more had the right sign. Within one oxidation state, the 563 changes were off by 80% of their measured mean size, and 85% of the 362 of a power of ten or more had the right sign. The check of ωB97M-V, whose marks were 2 powers of ten, 50% and 85%, was missed. For the 27 with this case's charges, the mean error was −0.4, with a standard deviation of 1.6. Too few have this ion or this ligand to give an error for those.", "scatter": "Independent searches of one solute's outer waters scatter by about 6 kJ/mol, which here is a standard deviation of about 1.4 in the value.", "pKa": {"ωB97M-V": -8.1, "PBE0-D3(BJ)": -9.5, "r²SCAN-D4": -9.0}, "agreement": "The 3 methods agree in sign, and span 1.4, or 17% of ωB97M-V's value. They share the structures and the model of the water, whose errors aren't in that spread."}, {"model": "with no outer waters", "equation": "[Au(HSO₄)(H₂O)₃]²⁺ ⇌ [Au(HSO₄)(OH)(H₂O)₂]⁺ + H⁺", "known_error": "Against 184 pKa values of complexes and oxoacids that were measured, or follow from measured constants, ωB97M-V's values with no outer waters were 3.7 powers of ten off on average (61% of their mean size), with a mean error of −1.6. The other methods' average misses were: PBE0-D3(BJ) 3.7, r²SCAN-D4 3.6, LC-ωPBE-D3(BJ) 3.8, CCSD(T) 4.3 (on 98). Between like-charged cases that differ only in the ion or the ligand, the 1583 changes were off by 91% of their measured mean size, and 87% of the 1256 of a power of ten or more had the right sign. Within one oxidation state, the 564 changes were off by 118% of their measured mean size, and 85% of the 363 of a power of ten or more had the right sign. The check of ωB97M-V, whose marks were 2 powers of ten, 50% and 85%, was missed. For the 27 with this case's charges, the mean error was −3.1, with a standard deviation of 2.6. Too few have this ion or this ligand to give an error for those.", "pKa": {"ωB97M-V": -18.4, "PBE0-D3(BJ)": -16.2, "r²SCAN-D4": -17.5, "LC-ωPBE-D3(BJ)": -15.7, "CCSD(T)": -17.7}, "agreement": "The 5 methods agree in sign, and span 2.7, or 15% of ωB97M-V's value. They share the structures and the model of the water, whose errors aren't in that spread.", "in_another_continuum": {"ωB97M-V in C-PCM": -25.2}}], "free_energy's_parts_kJ_per_mol": {"ωB97M-V energy in a vacuum": 438.3, "ωB97M-V SMD solvation": 622.4, "the protons' cited hydration": -1112.5, "B3LYP-D4 nuclear motion, with spin and symmetry": -53.4, "total with no outer waters": -105.2, "ωB97M-V change to the model with outer waters": 59.0, "total with 12 outer waters": -46.2}, "species": [{"species": "[Au(HSO₄)(H₂O)₃]²⁺", "spin": "singlet", "spins_tried": ["singlet"], "coordination_number": 4, "shape": "square planar", "opposite_each_other": ["H₂O and H₂O", "H₂O and sulfuryl O of HSO₄"], "bonds_to_the_centre": [{"donor": "sulfuryl O of HSO₄", "B3LYP-D4_lengths_Å": [1.99], "ωB97M-V_bond_orders": [0.47]}, {"donor": "H₂O", "B3LYP-D4_lengths_Å": [2.009, 2.019, 2.029], "ωB97M-V_bond_orders": [0.42, 0.39, 0.37]}], "ωB97M-V_charges_e": {"Au": 1.59, "HSO₄": -0.5, "H₂O, on average": 0.3}, "the_ligands'_movable_protons_are_on": {"sulfuryl O": 1}, "most_positive_proton": {"on": "O", "ωB97M-V_charge_e": 0.481, "B3LYP-D4_bond_length_Å": 0.981}, "ωB97M-V_levels_eV": {"highest filled": -12.211, "lowest empty": -3.142}, "ωB97M-V_dipole_D": 20.24, "ωB97M-V_SMD_solvation_energy_kJ_per_mol": -1112.1, "CCSD_T1_diagnostic": 0.0198, "B3LYP-D4_zero_point_energy_kJ_per_mol": 282.9, "symmetry_number": 2, "searched": {"relaxations by the learned potential": 220, "constitutions ranked by DFT": 10, "forms that DFT began to relax": 9}, "B3LYP-D4_harmonic_wavenumbers_cm⁻¹": "46 68 123 153 165 173 185 201 234 249 258 325 358 393 463 495 505 536 537 584 637 764 771 835 851 876 945 985 1032 1123 1148 1353 1592 1599 1609 3247 3607 3614 3644 3651 3678 3682", "B3LYP-D4_atoms_Å": "Au 0.000 0.000 0.000; O 0.977 -1.010 1.408; S 1.967 -2.177 1.137; O 2.303 -2.713 2.410; O 3.272 -1.497 0.595; O 1.422 -3.030 0.109; O -1.043 1.158 -1.299; O -0.637 -1.682 -0.896; O 0.527 1.684 0.981; H 3.246 -1.305 -0.367; H -0.606 1.205 -2.176; H -1.952 0.822 -1.454; H -0.707 -1.579 -1.870; H 0.021 -2.412 -0.716; H 0.673 2.440 0.371; H 1.352 1.577 1.502", "its_clusters_with_outer_waters": [{"hydrogen_bonds_given_to_the_outer_waters": 6, "hydrogen_bonds_taken_from_them": 1, "ωB97M-V_charge_on_them_e": 0.97, "B3LYP-D4_bonds_to_the_centre_Å": {"sulfuryl O of HSO₄": [2.014], "H₂O": [2.001, 2.003, 2.012]}, "ωB97M-V_chemical_potential_less_that_with_no_outer_waters_kJ_per_mol": -148.2}], "the_first_cluster's_B3LYP-D4_atoms_Å": "Au 0.000 0.000 0.000; O 0.734 -1.657 -0.878; S 2.152 -1.606 -1.507; O 2.408 -2.909 -2.044; O 3.127 -1.380 -0.337; O 2.217 -0.475 -2.414; O -0.690 1.668 0.869; O -0.079 0.912 -1.791; O 0.118 -0.983 1.738; H 3.145 -0.404 0.101; H 0.112 2.314 0.873; H -1.034 1.594 1.867; H -0.013 2.012 -1.752; H 0.701 0.590 -2.301; H -0.811 -0.992 2.221; H 0.801 -0.520 2.340; O -3.280 3.786 3.135; H -2.938 4.519 2.599; H -4.107 3.530 2.695; O 0.837 2.338 4.360; H 1.183 3.177 3.969; H 0.949 2.419 5.320; O -2.157 -0.886 2.797; H -2.390 -1.519 3.525; H -2.114 0.021 3.178; O 1.762 4.542 3.015; H 2.666 4.832 3.221; H 1.218 5.344 3.086; O 3.168 0.843 0.797; H 2.813 0.648 1.708; H 4.089 1.124 0.917; O 1.409 3.127 0.686; H 2.109 2.441 0.654; H 1.591 3.679 1.483; O -1.537 1.715 3.214; H -0.745 1.977 3.748; H -2.169 2.482 3.222; O 1.935 0.228 3.109; H 1.577 1.000 3.628; H 2.416 -0.330 3.740; O 0.030 3.365 -1.705; H -0.881 3.580 -1.379; H 0.616 3.525 -0.931; O -2.974 -0.604 0.097; H -3.197 0.333 -0.001; H -2.815 -0.720 1.056; O -2.455 3.386 -0.588; H -2.066 2.728 0.022; H -2.734 4.120 -0.019; O -2.793 -2.706 4.700; H -3.704 -2.622 5.024; H -2.245 -2.661 5.500"}, {"species": "[Au(HSO₄)(OH)(H₂O)₂]⁺", "spin": "singlet", "spins_tried": ["singlet"], "coordination_number": 4, "shape": "square planar", "opposite_each_other": ["H₂O and OH", "H₂O and sulfuryl O of HSO₄"], "bonds_to_the_centre": [{"donor": "sulfuryl O of HSO₄", "B3LYP-D4_lengths_Å": [1.993], "ωB97M-V_bond_orders": [0.46]}, {"donor": "OH", "B3LYP-D4_lengths_Å": [1.96], "ωB97M-V_bond_orders": [0.58]}, {"donor": "H₂O", "B3LYP-D4_lengths_Å": [2.039, 2.064], "ωB97M-V_bond_orders": [0.34, 0.29]}], "ωB97M-V_charges_e": {"Au": 1.53, "HSO₄": -0.7, "H₂O, on average": 0.26, "OH": -0.36}, "the_ligands'_movable_protons_are_on": {"sulfuryl O": 1}, "most_positive_proton": {"on": "O", "ωB97M-V_charge_e": 0.473, "B3LYP-D4_bond_length_Å": 0.98}, "ωB97M-V_levels_eV": {"highest filled": -11.469, "lowest empty": -2.203}, "ωB97M-V_dipole_D": 22.73, "ωB97M-V_SMD_solvation_energy_kJ_per_mol": -489.7, "CCSD_T1_diagnostic": 0.0186, "B3LYP-D4_zero_point_energy_kJ_per_mol": 248.7, "symmetry_number": 1, "searched": {"relaxations by the learned potential": 220, "constitutions ranked by DFT": 11, "forms that DFT began to relax": 9}, "other_forms": [{"form": "[Au(SO₄)(H₂O)₂]⁺", "spin": "singlet", "shape": "square planar", "donors": {"sulfuryl O of SO₄": 2, "H₂O": 2}, "free_energy_above_it_with_no_outer_waters_kJ_per_mol": {"ωB97M-V": 8.9, "PBE0-D3(BJ)": 9.6, "r²SCAN-D4": 11.1, "LC-ωPBE-D3(BJ)": 9.6}}], "B3LYP-D4_harmonic_wavenumbers_cm⁻¹": "46 73 128 141 157 164 188 197 214 279 299 360 408 457 473 486 540 559 593 648 701 737 836 850 852 900 931 1059 1158 1309 1384 1590 1609 2818 3638 3656 3705 3712 3727", "B3LYP-D4_atoms_Å": "Au 0.000 0.000 0.000; O -1.435 -0.073 -1.380; S -1.595 1.093 -2.405; O -1.582 2.352 -1.712; O -0.320 0.976 -3.300; O -2.721 0.765 -3.224; O -1.436 -0.429 1.419; O 1.310 0.568 -1.342; O 1.422 0.020 1.462; H 0.493 0.870 -2.691; H -1.086 -0.913 2.194; H -2.174 -0.966 1.065; H 1.928 -0.176 -1.475; H 2.207 0.538 1.187; H 1.746 -0.879 1.676", "its_clusters_with_outer_waters": [{"its_form_in_this_cluster": {"form": "[Au(SO₄)(H₂O)₃]⁺", "spin": "singlet", "shape": "square planar", "donors": {"sulfuryl O of SO₄": 1, "H₂O": 3}}, "hydrogen_bonds_given_to_the_outer_waters": 5, "hydrogen_bonds_taken_from_them": 1, "ωB97M-V_charge_on_them_e": 0.7, "B3LYP-D4_bonds_to_the_centre_Å": {"sulfuryl O of SO₄": [2.0], "H₂O": [1.99, 2.008, 2.016]}, "ωB97M-V_chemical_potential_less_that_with_no_outer_waters_kJ_per_mol": -96.2}], "the_first_cluster's_B3LYP-D4_atoms_Å": "Au 0.000 0.000 0.000; O -1.422 -0.621 -1.261; S -2.033 0.417 -2.294; O -2.607 1.519 -1.520; O -0.906 0.872 -3.131; O -3.014 -0.363 -3.023; O -1.140 -0.682 1.482; O 1.141 0.563 -1.564; O 1.379 0.578 1.341; H 0.504 0.799 -2.306; H -0.764 -0.469 2.412; H -2.134 -0.265 1.465; H 1.794 1.342 -1.408; H 1.192 1.579 1.492; H 2.363 0.496 1.002; O -1.405 3.411 0.075; H -1.576 4.276 -0.327; H -1.769 2.743 -0.552; O -0.345 -0.220 3.883; H -0.136 0.735 4.041; H -1.078 -0.428 4.483; O -2.631 2.727 2.464; H -1.897 2.560 3.077; H -2.199 3.055 1.641; O -3.409 0.296 1.553; H -3.221 1.197 1.928; H -3.924 -0.194 2.241; O 2.955 2.336 -1.322; H 3.242 2.717 -2.165; H 3.005 3.057 -0.641; O 0.798 3.054 1.632; H 1.586 3.559 1.314; H 0.054 3.225 1.005; O 3.799 0.491 0.616; H 4.188 1.113 1.281; H 3.767 1.014 -0.212; O 3.164 4.025 0.778; H 3.462 4.946 0.759; H 3.752 3.544 1.416; O 0.403 2.380 4.198; H -0.052 3.026 4.759; H 0.475 2.783 3.297; O 4.524 2.377 2.457; H 5.438 2.533 2.740; H 4.008 2.173 3.284; O -4.830 -1.153 3.390; H -4.269 -1.803 3.844; H -5.205 -0.616 4.106; O 3.066 1.786 4.658; H 3.091 0.831 4.826; H 2.109 1.999 4.545"}], "run_times": ["a search by a learned potential (OrbMol-v2, with a cheap continuum), with single points and forces by B3LYP-D4 in C-PCM water in PySCF, 2 runs (18 to 19 atoms): 168 to 192 s each on 16 vCPUs (AMD EPYC, Intel Xeon).", "relaxation of the likeliest forms by B3LYP-D4 in C-PCM water, in PySCF, 2 runs (15 to 19 atoms): 792 to 816 s each on 8 vCPUs (AMD EPYC, Intel Xeon).", "a search by a learned potential (OrbMol-v2, with a cheap continuum), with single points by B3LYP-D4 in C-PCM water in PySCF (3 atoms): 18 s on 8 vCPUs (AMD EPYC).", "relaxation of the likeliest forms by B3LYP-D4 in C-PCM water, in PySCF (3 atoms): 17 s on 4 vCPUs (AMD EPYC).", "vibrations by B3LYP-D4 in C-PCM water, in PySCF (3 atoms): 5 s on 4 vCPUs (AMD EPYC).", "def2-TZVPD single points in PySCF, in four functionals in SMD water, and in ωB97M-V also in C-PCM and a vacuum, 9 runs (3 to 16 atoms): 11 to 759 s each on 4 vCPUs (AMD EPYC, Intel Xeon).", "vibrations by B3LYP-D4 in C-PCM water, in PySCF, 3 runs (12 to 16 atoms): 209 to 335 s each on 16 vCPUs (AMD EPYC, Intel Xeon).", "a search of outer waters by a learned potential (OrbMol-v2, with a cheap continuum), 2 runs (51 to 52 atoms): 683 to 1,116 s each on 32 vCPUs (AMD EPYC, Intel Xeon).", "relaxation with outer waters by B3LYP-D4 in C-PCM water, in PySCF, 2 runs (51 to 52 atoms): 942 to 1,161 s each on 16 vCPUs (AMD EPYC, Intel Xeon).", "vibrations with outer waters by B3LYP-D4 in C-PCM water, in PySCF, 4 runs (51 to 52 atoms): 1,989 to 2,567 s each on 32 vCPUs (AMD EPYC, Intel Xeon).", "def2-TZVPD single points in PySCF, in three functionals in SMD water, 2 runs (51 to 52 atoms): 1,611 to 1,927 s each on 16 vCPUs (AMD EPYC)."]}